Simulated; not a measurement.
{"formula": "Sr2Mg12Zn7", "space_group": "P-6", "property": "orbital make-up of the electronic states", "method": {"name": "r²SCAN, with Löwdin's projections of the states", "program": "our DFT code", "known_error": "In our tests on 61 crystals, our DFT code and VASP agreed within 0.05 eV on a centre and 1 point on a share nine times in ten, but another choice of orbitals often changes a share by 10 to 60% of itself, and typically moves a centre by 0.1 eV, or by 0.3 for an early metal's d and 0.7 for a metal's p."}, "notes": ["Our DFT code projects the states on free atoms' orbitals, made orthogonal by Löwdin's method, and our own script averages over energy, so counts and shares are approximate.", "A shell's centre is the mean energy of the middle 80% of its filled states, over all its element's atoms, and its marks are the means around their 10% and 90% points. Its count includes its share of the bonds, so a formally empty shell has one too.", "In our tests against measurement (in arXiv:1505.05245 and arXiv:2007.11150), r²SCAN put the d states of Zn and Cd 1.6 to 3.2 eV too high.", "Energies are from the Fermi level, and states are counted down to −17 eV. A shell may have gaps between its marks, so its centre is a mean and needn't be a level. Weight in a distant band can pull a mark far out, and the centre too.", "Densities of states are of both spins, and are converged to about 5%, except beside narrow peaks and in dips. Those at the Fermi level are averaged over about 0.1 eV, so beside a steep edge they take in its tail.", "The empty d shell of Sr is projected on for the shares, and not for the counts.", "The d shell of Sr is wide enough to take in part of the neighbours' states, so its weight at the Fermi level can be too high."], "caution": "Some of these results are doubtful; see the notes after them.", "structure": {"cell": {"a": 11.196, "c": 4.252}, "sites": [["Sr", "1a", 0, 0, 0], ["Sr", "1d", "1/3", "2/3", 0.5], ["Mg", "3j", 0.0987, 0.3828, 0], ["Mg", "3j", 0.3885, 0.2112, 0], ["Mg", "3k", 0.0486, 0.7617, 0.5], ["Mg", "3k", 0.5434, 0.115, 0.5], ["Zn", "1e", "2/3", "1/3", 0], ["Zn", "3j", 0.0746, 0.6138, 0], ["Zn", "3k", 0.2491, 0.0399, 0.5]], "relaxed_in": "r²SCAN", "starting_structure": "a calculated one from the Alexandria database"}, "values": {"filled_shells": {"Zn 3d": {"electrons_per_atom": 10.0, "centre_eV": -7.47, "lower_mark_eV": -7.6, "upper_mark_eV": -7.4}}, "states_at_the_fermi_level_per_eV_per_atom": 0.41, "mean_states_per_eV_per_atom_in_ranges_from_the_fermi_level": {"−1.5 to 0 eV": 0.41, "−0.3 to 0 eV": 0.41, "0 to 0.3 eV": 0.43, "0 to 1.5 eV": 0.38}, "shares_at_the_fermi_level_percent": {"Sr 4d": 18, "the rest": 81}, "states_at_the_fermi_level_per_eV_per_atom_of_its_element": {"Sr 4d": 0.8, "Zn 3d": 0.004}}, "ground_state": {"method": "r²SCAN", "program": "our DFT code", "energy_above_hull_meV_per_atom": 23, "magnetic_order": "none"}, "notes_on_the_results": {"notes": ["Within 1.5 eV of the Fermi level the density of states, per eV and atom and averaged over about 0.1 eV, is highest (0.48) at −0.70 eV. Within 1.5 eV of the Fermi level it is lowest (0.28) at the upper end of that range.", "The rest of the states lies in shells that aren't named, such as most elements' outer s, or in no orbital, as between the atoms. At the Fermi level it is so large that the named shells are a poor description. Most metals' empty p shells aren't projected on, so their neighbours' counts and shares take in part of that weight."]}, "run_times": {"this_property": ["Our DFT code, r²SCAN single point with density of states, 2 runs (21 atoms, 128 k-points, 784-point k-mesh for the density of states): 53 to 67 s each on 16 vCPUs (AMD EPYC).", "Of these, the runs added for the analysis of the shells (methods run: r²SCAN) used 18 vCPU-minutes.", "Of these, the runs added for the analysis of the Fermi level (methods run: r²SCAN) used 14 vCPU-minutes.", "A calculation may also rest on runs that weren't added for it."]}}